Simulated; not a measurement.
{"formula": "Cs2NaCoCl6", "space_group": "Immm", "property": "a calculation that gave no result", "of": {"calculation": "a search for hops corrected in HSE06", "settings": {"ion": "Cl", "by": "vacancy", "directions": 1}}, "method": {"name": "a search for hops corrected in HSE06, for the crystal as relaxed in r²SCAN+U+rVV10 (U = 2.3 eV on Co)", "program": "dft"}, "notes": ["The remaining notes are on the crystal's structure and ground state.", "In our tests on five chlorides and bromides, the gap in r²SCAN with a U was up to 1.5 eV too narrow.", "r²SCAN+U+rVV10 can choose the wrong magnetic order, or give one to a crystal that really has none.", "With a U, an order of the d orbitals can distort a crystal far more than it really does."], "caution": "Some of these results are doubtful; see the notes after them.", "structure": {"cell": {"a": 7.197, "b": 7.238, "c": 10.266}, "sites": [["Cs", "4i", 0, 0, 0.2503], ["Na", "2b", 0, 0.5, 0.5], ["Co", "2d", 0.5, 0, 0.5], ["Cl", "4j", 0.5, 0, 0.2659], ["Cl", "8n", 0.2311, 0.2677, 0]], "relaxed_in": "r²SCAN+U+rVV10 (U = 2.3 eV on Co)", "starting_structure": "a calculated one from the Alexandria database"}, "ground_state": {"method": "r²SCAN+U+rVV10", "program": "dft", "energy_above_hull_meV_per_atom": 31, "magnetic_order": "antiferromagnetic"}, "notes_on_the_results": {"notes": ["Those differ slightly, which adds to the error of any difference between the runs, and can by itself fail a check.", "No barrier is given for Cl by vacancies, since in the vacancy's supercell, atoms over 4.5 Å from the vacancy ended with their orbitals filled otherwise than in the perfect crystal. The search ran in the learned potential PET-OMat, in a supercell of 80 atoms that repeats every 14.4 Å, with the crystal's lattice held. The vacancy is made by removing Cl⁻, against a uniform background charge. The lattice is r²SCAN+U+rVV10's, and HSE06's own could give another barrier. Nothing is added to HSE06 for the dispersion forces that the ground state's method has. r²SCAN+U+rVV10 by the DFT code ran first, and put the saddle that seems to limit the path at 0.82 eV above one form of the vacancy, which needn't be the lowest in r²SCAN+U+rVV10, with no correction for the cell's size. That isn't HSE06's value. As the potential relaxes it, without DFT, the vacancy is lowest at Cl1. It is 0.01 eV higher at Cl2 and 0.01 eV higher at Cl2. In HSE06, with the potential's correction for the cell's size, Cl1 is the lowest, and Cl2 is 0.02 eV higher and Cl2 is 0.02 eV higher. Energies are counted from the vacancy's lowest form, and the potential's values, with the same correction for the cell's size, are in brackets. Those values and all of the potential's other figures below come from structures that the potential relaxed and DFT didn't. The vacancy's hop calculated in HSE06 is one from Cl2 to Cl2, of 3.87 Å along a, with its saddle at 0.73 eV (0.76). The potential's own energies, on structures that it relaxed and DFT didn't, give 0.76 eV. Taken as they stand, DFT's give a path along a at 0.73 eV, which includes −0.04 eV for the cell's size, from structures that the potential relaxed and DFT didn't. That figure fails a check, so it may be far off, and doesn't count as a value. The path also needs 1 other kind of hop, with a lower saddle, which only the potential calculated. In the supercell the potential has 0.79 eV for the saddle that limits its own easiest path, and on the same structures, with no atom moved, a second potential, MACE-MPA-0, has 0.75 eV.", "The remaining notes are on the crystal's structure and ground state.", "The crystal's structure is within 0.1 Å of space group Fm-3m.", "The crystal's relaxation began in space group Fm-3m with 10 atoms in the primitive cell, and didn't keep that symmetry."]}, "run_times": {"this_calculation": ["HSE06 single point, 2 runs (20 atoms, 8 k-points, spin-polarised): 39 s to 1.7 min each on 16 vCPUs (Intel Xeon).", "HSE06 single point, 9 runs (79 atoms, 1 k-point, spin-polarised, charged cell): 5.7 to 19 min each on 32 vCPUs (Intel Xeon), summing to 81 min.", "r²SCAN+U+rVV10 single point (20 atoms, 8 k-points, spin-polarised): 13 s on 4 vCPUs (AMD EPYC).", "r²SCAN+U+rVV10 single point, 12 runs (79 atoms, 1 k-point, spin-polarised, charged cell): 35 s to 3.8 min each on 16 vCPUs, summing to 21 min.", "The learned potential PET-OMat, relaxations and nudged elastic bands for a vacancy's hops, then single points of the smaller cell in MACE-MPA-0 (79 atoms, at least 9 paths, minima and saddles relaxed again with 319 atoms): 6.1 min on 16 vCPUs (AMD EPYC).", "The learned potential PET-OMat, finite-difference Hessian to precondition DFT's steps, 4 runs (79 atoms): 69 to 75 s each on 4 vCPUs (AMD EPYC), summing to 4.8 min.", "r²SCAN+U+rVV10 single point, 6 runs (79 atoms, 1 k-point, spin-polarised, charged cell): 8.8 to 49 min each on 16 vCPUs, summing to 2.7 h.", "Together these used 95 vCPU-hours."]}}